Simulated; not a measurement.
{"formula": "Na2Co(PO4)F", "space_group": "P6_3/m", "property": "magnetic ordering temperature, exchange couplings and magnons", "method": {"name": "r²SCAN+U (U = 2.3 eV on Co) fit to collinear orders' energies, with a classical Monte Carlo", "program": "The DFT code and UppASD 6.0.2", "known_error": "On oxides and fluorides with a U it was mostly too low, and came within a quarter of the measured ordering temperature for 7 of 9 in our first test but only 1 of 11 in a second, where it gave 0.1 to 2 times the measured one, and it was far too high for a ferromagnetic iodide."}, "notes": ["The couplings are from the energies of collinear orders, with the relaxed crystal held. 11 runs were made, in cells of up to 108 atoms. The k-meshes have 12 to 36 points.", "The magnons are from linear spin-wave theory without anisotropy.", "The Curie–Weiss temperature is much rougher than an ordering temperature, and can have the wrong sign where couplings compete.", "A coupling's neighbours are the number of such pairs that an atom of its first site has, on average.", "With the same couplings, quantum spins S would have mean-field and Curie–Weiss temperatures (S + 1)/S times as large as these classical ones.", "With a U the couplings and magnons may still be too strong. Classical spins order too low, which can hide that in the temperature.", "The remaining notes are on the crystal's structure and ground state.", "The measured crystal that matches it was made under high pressure, and may be only metastable at normal pressure.", "In our tests on oxides, the gap in r²SCAN with a U missed measured ones by 0.5 eV on average, and was about as often too wide as too narrow.", "r²SCAN+U can choose the wrong magnetic order, or give one to a crystal that really has none."], "values": {"neel_temperature_K": 9.6, "mean_field_temperature_K": 14, "curie_weiss_temperature_K": -14, "model_keeps_the_order": true, "magnon_bandwidth_meV": 2.5, "fastest_magnon_speed_km_per_s": 1.4, "mean_spins_with_what_they_induce_μB": {"Co": 3.0}, "chief_couplings": [{"pair": "Co–Co", "distance_Å": 3.27, "neighbours": 2, "spins": "opposed", "J_meV": 0.06}, {"pair": "Co–Co", "distance_Å": 5.24, "neighbours": 4, "spins": "parallel", "J_meV": 0.02}, {"pair": "Co–Co", "distance_Å": 6.18, "neighbours": 4, "spins": "opposed", "J_meV": -0.95}, {"pair": "Co–Co", "distance_Å": 6.18, "neighbours": 4, "spins": "opposed", "J_meV": 0.0}, {"pair": "Co–Co", "distance_Å": 6.55, "neighbours": 2, "spins": "parallel", "J_meV": 0.0}]}, "structure": {"cell": {"a": 10.488, "c": 6.55}, "sites": [["Na", "2b", 0, 0, 0], ["Na", "4f", "1/3", "2/3", 0.0359], ["Na", "6h", 0.1419, 0.3157, 0.25], ["Co", "6g", 0.5, 0, 0], ["P", "6h", 0.37, 0.1908, 0.25], ["O", "6h", 0.2014, 0.1042, 0.25], ["O", "6h", 0.4344, 0.0853, 0.25], ["O", "12i", 0.142, 0.4283, 0.556], ["F", "6h", 0.1385, 0.6226, 0.25]], "relaxed_in": "r²SCAN+U (U = 2.3 eV on Co)", "starting_structure": "a measured one from the Crystallography Open Database"}, "ground_state": {"method": "r²SCAN+U", "program": "dft", "energy_above_hull_meV_per_atom": 0, "magnetic_order": "antiferromagnetic"}, "notes_on_the_results": {"notes": ["They are fitted to E = −Σ J e·e over pairs of unit vectors, so a positive J favours parallel spins. There are 5 couplings, out to 6.5 Å, which take in those of longer bonds. The fit misses the energies by 0.00 meV per spin, where those energies span 3.7 meV per spin.", "All of one atom's couplings add up to: Co +3.73 meV. In such a sum each counts as positive where it favours this order. In the model, parallel spins lie 3.7 meV per spin above this order, with the structure held.", "In the model this order is stable against every small turn, so no spiral, canting or other order lies lower."]}, "run_times": {"this_property": ["r²SCAN+U single point, 11 runs (spin-polarised): from 20 s to 2.0 min (both of those: 54 atoms, 36 k-points) on 16 vCPUs, summing to 9.2 min.", "UppASD, classical Heisenberg Monte Carlo temperature scan with the model's ground state and spin waves (6 spins and 48 couplings per cell, supercells of some thousands of spins): 17 s on 16 vCPUs (Intel Xeon).", "Together these used 2.5 vCPU-hours."]}}